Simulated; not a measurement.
{"formula": "CaLa3Zn4", "space_group": "P4/mmm", "property": "magnetic ordering temperature, exchange couplings and magnons", "method": {"name": "r²SCAN linear response, with a classical Monte Carlo", "program": "The DFT code and UppASD 6.0.2"}, "notes": ["The spins are turned slightly, with all the electrons free to relax, and the energy is mapped on E = −Σ J e·e over pairs of unit vectors, so a positive J favours parallel spins.", "The model leaves out anisotropy, which can hold a collinear order against a small gain.", "The Curie–Weiss temperature is much rougher than an ordering temperature, and can have the wrong sign where couplings compete.", "A coupling's neighbours are the number of such pairs that an atom of its first site has, on average.", "An element's sites are numbered as they come in the structure."], "caution": "Some of these results are doubtful; see the notes after them.", "values": {"curie_temperature_K": null, "mean_field_temperature_K": null, "curie_weiss_temperature_K": 32, "model_keeps_the_order": false, "magnon_bandwidth_meV": null, "mean_spins_with_what_they_induce_μB": {"La1": 0.16, "La3": 0.17}, "chief_couplings": [{"pair": "La1–La3", "distance_Å": 3.74, "neighbours": 4, "J_meV": 1.34}, {"pair": "La1–La3", "distance_Å": 8.35, "neighbours": 8, "J_meV": 0.07}, {"pair": "La1–La3", "distance_Å": 8.35, "neighbours": 8, "J_meV": -0.05}, {"pair": "La1–La1", "distance_Å": 5.28, "neighbours": 4, "J_meV": 0.64}, {"pair": "La1–La1", "distance_Å": 7.47, "neighbours": 4, "J_meV": 0.3}, {"pair": "La1–La1", "distance_Å": 7.47, "neighbours": 2, "J_meV": -0.07}, {"pair": "La3–La3", "distance_Å": 5.28, "neighbours": 4, "J_meV": 0.22}, {"pair": "La3–La3", "distance_Å": 7.47, "neighbours": 2, "J_meV": 0.16}, {"pair": "La3–La3", "distance_Å": 7.47, "neighbours": 4, "J_meV": 0.11}]}, "structure": {"cell": {"a": 5.285, "c": 7.459}, "sites": [["Ca", "1a", 0, 0, 0], ["La", "1b", 0, 0, 0.5], ["La", "1c", 0.5, 0.5, 0], ["La", "1d", 0.5, 0.5, 0.5], ["Zn", "4i", 0, 0.5, 0.2451]], "relaxed_in": "r²SCAN", "starting_structure": "a calculated one from the Alexandria database"}, "ground_state": {"method": "r²SCAN", "program": "dft", "energy_above_hull_meV_per_atom": 11, "magnetic_order": "ferromagnetic", "kind_of_order_is_decided_in_this_method": false}, "notes_on_the_results": {"notes": ["No d or f shell in it has a moment of over 0.25 μB, so the model takes the atoms with the largest moments for its spins. Such moments needn't act as rigid spins, so its temperatures may be far off.", "In this calculation it is a metal. The spins of La1 are given the atoms' own moments, by Hirshfeld's partitioning, since the DFT code's figure for the moment that turns with each is much smaller, or of the other sign. The magnons depend on that choice, and are rough.", "All of one atom's couplings add up to: La1 +11.2, La3 +5.66 meV. The model fades them out between 12 and 24 Å, and each sum is of the faded ones, though the chief couplings are given whole.", "Cooled in UppASD, the model ends in another collinear order, 0.46 meV per spin below this order. That gain is 9.9% of the cooled state's energy. In that state the La1–La3 pairs at 8.35 Å that are parallel in this order have a mean cosine of 0.00, and the La1–La3 pairs at 11.20 Å that are parallel in this order have a mean cosine of −0.60.", "In a classical Monte Carlo (UppASD) the cooled state orders at 27 K, against 36 K in mean field. Since that state isn't the collinear order that was calculated, neither of its temperatures is given as a value. Couplings from small turns may not hold so far from the calculated order, so they suggest only that turning some spins would lower it. Moments this small change their size as they turn, which the model leaves out, so the temperatures may be wrong by a factor of two or more.", "The response is on a k-mesh of 500 points, with a smearing of 0.1 eV.", "A metal's distant couplings converge slowly. In our test on 142 metals of up to 16 atoms, by the force theorem, a k-mesh 1.5 times as fine, with the couplings faded out by 36 Å, changed the mean-field temperature by a median 1%. It changed those stiffnesses and magnon speeds that we would give as values by a median 3%, and one in ten by over 14%, and it reversed the order's stability against small turns in 9 of the metals.", "The remaining notes are on the crystal's structure and ground state.", "The magnetic order is undecided, since a rougher run with opposed spins, which are slight within the atomic spheres, ended near or below parallel spins and wasn't followed up. DFT often gives a metal weak moments that the real one lacks, so this one's may not be real."]}, "run_times": {"this_property": ["r²SCAN single point (8 atoms, 72 k-points, spin-polarised, light settings): 17 s on 4 vCPUs (AMD EPYC).", "r²SCAN single point with exchange couplings (8 atoms, 500 k-points, spin-polarised): 8.6 min on 8 vCPUs (Intel Xeon).", "UppASD, classical Heisenberg Monte Carlo temperature scan with the model's ground state (2 spins and 582 couplings per cell, supercells of some thousands of spins): 9.0 min on 2 vCPUs (AMD EPYC).", "Together these used 88 vCPU-minutes."]}}